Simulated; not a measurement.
{"formula": "C17H18N2O", "space_group": "P2_1", "property": "Bader charges", "method": {"name": "r²SCAN+rVV10, with Bader's analysis of the density", "program": "our DFT code", "known_error": "In our tests on over 100 crystals, our DFT code's and VASP's mean charges of an element differed by 0.01 e in the median, and by about 0.3 e at most, in perchlorates, where our DFT code's match a calculation with all the electrons."}, "notes": ["Sites are numbered by element in the order of the structure's list, and are given only where an element's atoms differ by 0.05 e or more.", "A Bader charge is not an oxidation state: in a salt it's usually smaller, and in an alloy it also counts how the atoms share the space.", "Our own script averages the atoms' charges, and gives any maximum of the density on a bond between two like atoms of a non-metal or metalloid to those atoms.", "The remaining notes are on the crystal's structure and ground state.", "In a crystal of molecules, the gap in r²SCAN+rVV10 was typically 35 to 45% narrower than by G₀W₀ in our tests."], "values": {"mean_charges_e": {"C": 0.1, "H": 0.07, "O": -1.26, "N": -0.8}, "charges_of_unlike_sites_e": {"C1": 0.35, "C2": 1.53, "C3": 0.0, "C4": -0.02, "C5": -0.06, "C6": -0.06, "C7": -0.06, "C8": 0.32, "C9": 0.01, "C10": -0.04, "C11": -0.05, "C12": -0.05, "C13": -0.05, "C14": -0.04, "C15": -0.06, "C16": -0.04, "C17": -0.04, "H1": 0.5, "H2": 0.0, "H3": 0.07, "H4": 0.06, "H5": 0.0, "H6": 0.02, "H7": 0.05, "H8": 0.03, "H9": 0.09, "H10": 0.04, "H11": 0.04, "H12": 0.02, "H13": 0.05, "H14": 0.04, "H15": 0.03, "H16": 0.04, "H17": 0.07, "H18": 0.04, "N1": -0.95, "N2": -0.65}, "mean_basin_volumes_Å3": {"C": 10.0, "H": 6.3, "O": 18.7, "N": 10.9}}, "structure": {"cell": {"a": 8.869, "b": 8.351, "c": 9.739, "beta": 112.91}, "sites": [["C", "2a", 0.0109, 0, 0.3199], ["C", "2a", 0.0773, 0.0845, 0.9951], ["C", "2a", 0.1107, 0.047, 0.483], ["C", "2a", 0.1488, 0.5863, 0.7537], ["C", "2a", 0.1506, 0.7509, 0.779], ["C", "2a", 0.2681, 0.6858, 0.4406], ["C", "2a", 0.2665, 0.5208, 0.4181], ["C", "2a", 0.288, 0.9719, 0.3536], ["C", "2a", 0.292, 0.0356, 0.5022], ["C", "2a", 0.2964, 0.7916, 0.342], ["C", "2a", 0.291, 0.4581, 0.2961], ["C", "2a", 0.2967, 0.5044, 0.7952], ["C", "2a", 0.2979, 0.8329, 0.8423], ["C", "2a", 0.3197, 0.5626, 0.1976], ["C", "2a", 0.3241, 0.7265, 0.2214], ["C", "2a", 0.4441, 0.5865, 0.8595], ["C", "2a", 0.4455, 0.7504, 0.8833], ["H", "2a", 0.0055, 0.8839, 0.0725], ["H", "2a", 0.014, 0.3701, 0.6874], ["H", "2a", 0.0175, 0.0284, 0.8848], ["H", "2a", 0.0345, 0.8131, 0.7486], ["H", "2a", 0.0792, 0.1689, 0.5028], ["H", "2a", 0.0821, 0.9684, 0.559], ["H", "2a", 0.2482, 0.7307, 0.5367], ["H", "2a", 0.2455, 0.4413, 0.497], ["H", "2a", 0.2845, 0.3301, 0.2756], ["H", "2a", 0.2961, 0.3757, 0.7783], ["H", "2a", 0.2981, 0.9614, 0.8593], ["H", "2a", 0.3494, 0.1535, 0.523], ["H", "2a", 0.3367, 0.5173, 0.1004], ["H", "2a", 0.3473, 0.8053, 0.1434], ["H", "2a", 0.3646, 0.9595, 0.5951], ["H", "2a", 0.3829, 0.0265, 0.3235], ["H", "2a", 0.4383, 0.3114, 0.0661], ["H", "2a", 0.4407, 0.0231, 0.1078], ["O", "2a", 0.1419, 0.2175, 0.0119], ["N", "2a", 0.0707, 0.9887, 0.1029], ["N", "2a", 0.127, 0.0393, 0.2508]], "relaxed_in": "r²SCAN+rVV10", "starting_structure": "a measured one from the Crystallography Open Database"}, "ground_state": {"method": "r²SCAN+rVV10", "program": "our DFT code", "energy_above_hull_meV_per_atom": 181, "magnetic_order": "none"}, "notes_on_the_results": {"notes": ["The basins leave out 2% of the cell, where the density is under 0.001 electrons per bohr³."]}, "run_times": {"this_property": ["Our DFT code, r²SCAN+rVV10 single point with Bader charges (76 atoms, 60 k-points): 25 s on 16 vCPUs (AMD EPYC)."]}}